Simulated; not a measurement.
{"step": "CHCHCO* → CHCHC* + O*", "face": "Rh(211)", "about": "Part of a network of reactions for the thermal atomic layer deposition of Rh on itself. The slab was cut from the crystal at rev-vdW-DF2's lattice (a = 3.811 Å), and is 8.4 Å thick, with its lowest 50% of atoms held. It has (111) terraces three atoms wide, between (100) steps. In rev-vdW-DF2's tests of this slab with Cl, CO and an adatom, a finer k-mesh than the energies' moved an energy of adsorption by up to 0.02 eV (1.3%), a wider cell (where the site was the same) by 0.006 eV (0.4%), and more held layers by 0.03 eV (1.7%), where the percentages are of those energies' mean size. The clean slab has no moment in rev-vdW-DF2, but r²SCAN+rVV10 has a magnetic state that is 2 meV an atom lower, which isn't used.", "method": "Plane-wave PAW DFT in our DFT code. rev-vdW-DF2 made the structures and vibrations, from starts that learned potentials proposed, and r²SCAN+rVV10, optB88-vdW and RPBE are single points on those structures. optB88-vdW is close kin to rev-vdW-DF2, so their agreement shows little, and RPBE has no dispersion, so it binds large fragments too weakly. A star marks what is adsorbed. Each fragment is alone in its cell on a clean face, where a film that grows is crowded and rough. Energies are electronic, with no zero-point energy unless they say so. The slab is Rh72, with its lowest 36 atoms held, in a cell of 1.07 nm² by 25 Å, with a dipole correction. Its k-mesh is 2×2 shifted for structures and 3×3 for energies, which are extrapolated from a Gaussian smearing of 0.2 eV. Each energy had a search for lower electronic states. rev-vdW-DF2's also tested for a magnet, and the other methods have spin only where it found one. Wavenumbers are with the slab held still, so by the reduced mass the stretch of a bond to one of its atoms is too low, by up to about half where that atom is much the lighter. Reactants and products are each at their lowest found, and apart, from runs that aren't among those timed here. Atoms count as bonded within 1.22 times the sum of their covalent radii plus 0.1 Å, and hollows of different stacking aren't told apart.", "search": "The learned potential PET-MAD began 18 scans and 40 guesses with the bonds half made, and refined the lowest, which it also tried at 24 other places. Another learned potential climbed from 32 copies of the lowest tops. DFT tried 1 of the lowest paths, and a lower one may exist. Moves between sites and conformers are taken to be faster than the step. One calculator jumped between all these structures, which is the likely cause of any warning on its trajectory's energy.", "known_errors": ["Against 15 barriers of small molecules on Ru, Rh, Ir and NiAl, derived from measurements (three are those of functionals that match molecular beams, one of them RPBE), the mean absolute error was 0.41 eV (46% of the mean size) in rev-vdW-DF2, 0.50 (55%) in r²SCAN+rVV10, 0.35 (39%) in optB88-vdW and 0.16 (18%) in RPBE. On average rev-vdW-DF2 put the 7 from the gas 0.56 eV (77%) too low, the 5 splittings on the surface 0.29 eV (31%) too low and the 3 recombinations 0.28 eV (22%) too high. In rev-vdW-DF2, 29 differences between them of over 0.2 eV (0.87 on average) were 58% off, and 86% had the right sign. So rev-vdW-DF2 missed our pass mark (0.2 eV and 25%, with differences under 50% off and 85% right in sign). RPBE met it. Trends between faces are barely tested. No measured case had a halogen, a precursor or a large ligand, or was on Mo or a silicide.", "A random 162 steps were searched again on PET-MAD alone, about three times as hard and from another seed. In rev-vdW-DF2 its top was over 0.1 eV lower (about 14% of a typical barrier) in 24, and that much higher in 11. Only 10 of the lower ones were converged saddles that lead to the products, and those were at most 0.5 eV lower.", "As a test of the program alone, VASP made r²SCAN+rVV10 single points on the same structures for 1099 steps of smaller fragments without spin. Its barriers differed from our DFT code's by a mean 0.004 eV (0.6% of their mean size), and by at most 0.03."], "outcome": "The top is a saddle that was converged on DFT's forces, with a negative curvature along its mode. DFT relaxations from its two sides gave the structures before and after it. Those could stop at 0.05 eV/Å, so either may be a shelf and no true minimum.", "top_above_the_reactants_eV": {"rev-vdW-DF2": 0.88, "r²SCAN+rVV10": 0.89, "optB88-vdW": 0.96, "RPBE": 1.1, "range": "0.22 eV, 23% of their mean size (0.08 eV without RPBE)"}, "reaction_energy_eV": {"rev-vdW-DF2": -0.47, "r²SCAN+rVV10": -0.49, "optB88-vdW": -0.41, "RPBE": -0.44, "range": "0.08 eV, 18% of their mean size (0.08 eV without RPBE)", "signs": "agree"}, "rates": {"about": "By transition-state theory, at kT/h over the highest in free energy of the top and the two sides, with no tunnelling, diffusion or count of equivalent paths. Where two fragments meet, a constant is per site, and is to be multiplied by both coverages. The adsorbate's atoms vibrate harmonically on a rigid slab, with imaginary modes and those under 50 cm⁻¹ raised to that, which understates the entropy of what is loosely bound.", "°C": [200, 300, 400], "forward": {"rev-vdW-DF2_zero_point_change_to_the_top_eV": -0.06, "rev-vdW-DF2_prefactor_over_the_top_at_300_°C_per_s": "3.8e+12", "log10_rate_constant_per_s": {"rev-vdW-DF2": [3.8, 5.4, 6.5], "r²SCAN+rVV10": [3.7, 5.3, 6.4], "optB88-vdW": [3.0, 4.7, 5.9], "RPBE": [1.5, 3.4, 4.8], "range": [2.3, 2.0, 1.7], "range_without_RPBE": [0.8, 0.7, 0.6]}}, "backward": {"rev-vdW-DF2_zero_point_change_to_the_top_eV": -0.02, "rev-vdW-DF2_prefactor_over_the_top_at_300_°C_per_s": "4.3e+12", "log10_rate_constant_per_s": {"rev-vdW-DF2": [-1.5, 0.9, 2.7], "r²SCAN+rVV10": [-1.9, 0.7, 2.5], "optB88-vdW": [-1.8, 0.7, 2.5], "RPBE": [-3.6, -0.8, 1.2], "range": [2.1, 1.7, 1.5], "range_without_RPBE": [0.4, 0.2, 0.2]}}}, "in_rev-vdW-DF2": {"apart": {"CHCHCO*": "C to 2 Rh; C to 1 Rh (×2); O to 1 Rh", "CHCHC*": "C to 3 Rh; C to 1 Rh; C to 2 Rh", "O*": "O to 2 Rh"}, "along_the_path": {"before": {"eV_against_the_top_on_the_structures_mesh": -0.71, "parting_C5–O6_Å": 1.36, "bonded": "C to 3 Rh (×2); C to 1 Rh; O to 2 Rh"}, "top": {"eV_against_the_top_on_the_structures_mesh": 0.0, "parting_C5–O6_Å": 1.95, "bonded": "C to 2 Rh; C to 1 Rh; C to 3 Rh; O to 2 Rh"}, "after": {"eV_against_the_top_on_the_structures_mesh": -0.32, "parting_C5–O6_Å": 2.87, "bonded": "C to 2 Rh; C to 1 Rh; C to 3 Rh; O to 2 Rh"}}, "at_the_top": {"bonds_to_the_slab_Å": {"C1–Rh(s)": [2.01, 2.24], "C3–Rh(s)": [2.18], "C5–Rh(s)": [1.96, 2.02, 2.21], "O6–Rh(s)": [1.94, 1.95]}, "own_bonds_Å": {"C1–H2": 1.1, "C1–C3": 1.43, "C3–H4": 1.1, "C3–C5": 1.44}, "bader_charge_e": -1.04, "bader_charges_e": {"C1": -0.23, "H2": 0.05, "C3": -0.03, "H4": 0.07, "C5": -0.17, "O6": -0.73}, "work_function_eV": {"clean": 5.15, "with_it": 4.96}, "d_band_centre_of_the_bonded_atoms_when_clean_eV": -1.78, "largest_move_of_a_slab_atom_Å": 0.17, "wavenumbers_cm-1": "399i 219 237 322 377 409 442 486 512 617 722 868 1017 1133 1181 1297 2921 3024", "structure_Å": "C1 0.00 0.00 1.02; H2 0.58 0.38 1.88; C3 -1.42 -0.03 1.20; H4 -1.89 0.37 2.10; C5 -2.22 -0.58 0.14; O6 -3.37 -1.82 1.11; Rh(s) -1.04 1.13 -0.61; Rh(s) 1.00 -0.69 -0.58; Rh(s) -3.51 0.17 -1.22; Rh(s) -1.43 -1.58 -1.36; Rh(s) -2.79 -3.36 0.07; Rh(s) -5.00 -1.53 0.09"}}, "run_times": ["a search for a fragment's poses with the learned potential PET-MAD (78 atoms): 615 s on 16 vCPUs (AMD EPYC).", "a search for a step's saddles with the learned potential PET-MAD (78 atoms): 423 s on 16 vCPUs (AMD EPYC).", "rev-vdW-DF2 search for a saddle and its ends in our DFT code, with the learned potential PET-MAD choosing the steps (78 atoms): 306 s on 16 vCPUs (AMD EPYC).", "rev-vdW-DF2 relaxation of a slab in our DFT code (72 atoms): 34 s on 16 vCPUs (AMD EPYC).", "rev-vdW-DF2 single point on a slab in our DFT code, with a search for lower electronic states, 3 runs (72 to 78 atoms): 25 to 387 s each on 16 vCPUs (AMD EPYC).", "r²SCAN+rVV10 single point on a slab in our DFT code, with a search for lower electronic states, 2 runs (72 to 78 atoms): 122 to 305 s each on 16 vCPUs (AMD EPYC, Intel Xeon).", "optB88-vdW single point on a slab in our DFT code, with a search for lower electronic states, 2 runs (72 to 78 atoms): 38 to 62 s each on 16 vCPUs (AMD EPYC).", "RPBE single point on a slab in our DFT code, with a search for lower electronic states, 2 runs (72 to 78 atoms): 29 to 78 s each on 16 vCPUs (AMD EPYC, Intel Xeon).", "searches for saddles and their ends with a learned potential, and not DFT (78 atoms): 17 s on one shared H100.", "rev-vdW-DF2 force constants of an adsorbate by finite differences in our DFT code (78 atoms): 660 s on 16 vCPUs (AMD EPYC)."]}